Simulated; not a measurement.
{"material": "amorphous Ga₂₂Se₇₈", "nominal_atomic_percent": {"Ga": 22.0, "Se": 78.0}, "how_its_cells_were_made": "A learned potential (a NEP) cooled 6 melts of about 100 atoms (starting temperature 1200 K) at 0.7 K/ps, under 0.3 GPa, and another, PET-MAD, annealed them. VASP, in r²SCAN+rVV10 without spin, then relaxed each glass's atoms and volume at 0 K. The melts were cooled under a load, which was chosen to bring six trial glasses near their measured densities. So fast a quench leaves more disorder than a real glass has, and the composition may really crystallise or unmix.", "cell": "Number 2 of 6. One cell's values scatter about the glass's.", "atoms_in_the_cell": {"Ga": 22, "Se": 78}, "structure": {"method": "A learned potential's quench, last relaxed in r²SCAN+rVV10 by our DFT code.", "cubic_cell_side_angstrom": 14.285, "positions_angstrom": {"Ga": [[7.98, 9.3, 7.72], [14.18, 7.43, 5.08], [2.59, 10.69, 9.0], [0.27, 13.04, 7.04], [6.8, 0.51, 10.68], [14.06, 5.5, 12.45], [0.35, 7.47, 1.12], [5.5, 8.51, 10.26], [11.76, 6.3, 8.05], [13.08, 10.56, 2.95], [3.6, 14.13, 8.5], [11.74, 3.44, 10.49], [12.0, 9.14, 13.7], [0.31, 12.02, 12.2], [10.88, 8.87, 5.68], [10.42, 12.44, 12.87], [5.12, 8.98, 6.61], [6.33, 11.86, 8.88], [11.74, 13.46, 9.67], [10.95, 2.64, 7.67], [0.81, 8.31, 11.96], [7.86, 0.36, 13.88]], "Se": [[7.38, 10.0, 10.06], [1.91, 11.32, 6.86], [13.44, 7.98, 8.3], [10.06, 11.86, 4.48], [3.01, 4.41, 8.24], [10.33, 11.82, 10.6], [7.55, 13.89, 8.64], [1.06, 11.16, 2.23], [1.18, 0.57, 0.06], [5.45, 13.33, 2.2], [7.55, 2.76, 11.27], [12.73, 7.68, 11.95], [14.15, 5.28, 0.5], [4.5, 8.97, 12.39], [6.86, 7.36, 6.89], [11.53, 1.69, 5.6], [8.82, 3.81, 7.68], [6.05, 5.14, 3.11], [10.75, 6.41, 5.79], [1.6, 6.24, 11.11], [10.19, 3.74, 0.24], [12.35, 12.51, 7.62], [12.48, 8.51, 1.74], [10.32, 9.51, 7.9], [6.4, 9.83, 2.38], [12.7, 5.56, 4.67], [6.24, 5.97, 13.81], [13.05, 2.08, 2.17], [8.11, 6.1, 3.58], [8.95, 11.05, 14.23], [1.35, 0.66, 8.16], [3.83, 5.03, 6.13], [6.62, 2.81, 2.67], [13.44, 14.05, 11.36], [7.7, 13.98, 1.9], [12.78, 4.13, 8.37], [9.91, 6.71, 9.53], [6.54, 11.0, 6.63], [0.35, 1.49, 10.29], [5.24, 11.35, 0.98], [0.98, 7.04, 7.15], [10.82, 5.89, 0.94], [4.77, 8.29, 3.02], [9.29, 1.12, 5.17], [13.41, 14.24, 1.17], [6.9, 2.61, 13.49], [2.95, 3.74, 4.37], [10.59, 1.38, 9.72], [0.01, 13.75, 4.69], [4.33, 13.69, 6.27], [3.62, 9.35, 4.78], [10.76, 2.49, 2.14], [9.9, 4.94, 11.08], [4.13, 12.26, 10.0], [12.69, 11.49, 13.67], [1.86, 12.68, 3.81], [8.79, 7.03, 1.49], [8.24, 3.21, 5.49], [6.56, 13.25, 12.44], [9.33, 9.67, 4.06], [1.56, 9.04, 14.1], [4.96, 3.5, 9.21], [13.27, 3.21, 12.24], [0.66, 10.34, 10.51], [13.17, 9.67, 5.23], [4.99, 5.45, 11.94], [6.43, 8.34, 13.47], [11.39, 12.23, 2.58], [6.18, 0.89, 6.1], [10.21, 0.45, 13.37], [4.39, 1.4, 10.19], [0.97, 4.74, 3.53], [9.62, 9.01, 13.34], [3.71, 8.59, 8.62], [2.09, 12.87, 13.6], [5.11, 1.69, 4.04], [1.59, 7.03, 3.29], [6.3, 6.26, 10.15]]}}, "density": {"method": "The volume that VASP's r²SCAN+rVV10 gave after the learned potential's quench.", "known_error": "It was about 4% under the measured density in 32 chalcogenide glasses and films.", "g_per_cm3": 4.38}, "thermal_conductivity": {"method": "Calculated by the harmonic theory of Allen and Feldman, in r²SCAN+rVV10 without spin, by our plane-wave PAW DFT code. That relaxed the cell's atoms again at its volume, to 0.003 eV/Å, and found its force constants by perturbation theory, at 420 eV and Γ. They were interpolated to 4×4×4 wavevectors. The long-ranged forces of the Born charges are left out in this cell, where the filled and empty levels at that k-point, which may be a defect's, lie within 0.5 eV, and the levels there are smeared by 0.05 eV. A mode's diffusivity sums its couplings to the others by the heat flux, and we gave that sum's delta function a Gaussian's standard deviation of 0.37 meV, which is four spacings of the lower half of the modes. The modes have Bose–Einstein statistics, and the structure is frozen at every temperature. Anharmonicity, the long free paths of sound waves, any electrons' heat and a film's interfaces are left out.", "known_error": "It usually reads low, and it failed its check on changes. For about 35 chalcogenide glasses and films at room temperature, it gave a median of about 0.75 of the measured value, and 0.6 to 1.15 for eight in ten. Most bulk selenides read about 0.7, as did Ge₂Sb₂Te₅, the best-measured film, while one laboratory's films and two Te-rich glasses mostly read high. It followed the changes among bulk Ge–Ga–Se glasses, but among like tellurides it did worse than assuming none. Other temperatures are unchecked, and many such glasses soften or crystallise below 600 K.", "at_300_k_w_per_m_k": 0.146, "along_x_y_and_z_at_300_k_w_per_m_k": [0.13, 0.152, 0.156], "by_temperature_w_per_m_k": {"100 K": 0.132, "150 K": 0.14, "200 K": 0.143, "250 K": 0.145, "300 K": 0.146, "400 K": 0.147, "500 K": 0.147, "600 K": 0.148}}, "run_times": ["r²SCAN+rVV10 relaxation, perturbation theory and Allen–Feldman sums in our DFT code (100 atoms): 3,661 s on 16 vCPUs (AMD EPYC)."]}